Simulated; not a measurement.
{"formula": "Ba3PbFe2O9", "space_group": "P-3m1", "property": "orbital make-up of the electronic states", "method": {"name": "r²SCAN+U (U = 2.5 eV on Fe), with Löwdin's projections of the states", "program": "our DFT code", "known_error": "In our tests on eleven compounds of Cr to Ni, VASP's U, which acts on other orbitals than our DFT code's, gave the d states 1 to 9 points more of the valence edge, in one made the lowest empty state another band's, and moved the d states' centre up by up to 0.4 eV and the anion's p down by up to 0.6 in the five where those were compared, while another choice of orbitals often changes a share by 10 to 60% of itself."}, "notes": ["Our DFT code projects the states on free atoms' orbitals, made orthogonal by Löwdin's method, and our own script averages over energy, so counts and shares are approximate.", "A shell's centre is the mean energy of the middle 80% of its filled states, over all its element's atoms, and its marks are the means around their 10% and 90% points. Its count includes its share of the bonds, so a formally empty shell has one too.", "What a shell has below the lowest energy that is counted, as in the 2s bands of N, O and F, is left out, so its count can be short.", "Energies are from the Fermi level, and states are counted down to −12 eV, or −17 for Ba 5p and Pb 6s. A shell may have gaps between its marks, so its centre is a mean and needn't be a level. Weight in a distant band can pull a mark far out, and the centre too.", "The U lowers the filled states of the shell that it acts on and raises the empty ones, so these figures depend on its size.", "Densities of states are of both spins, and are converged to about 5%, except beside narrow peaks and in dips. Those at the Fermi level are averaged over about 0.1 eV, so beside a steep edge they take in its tail.", "The rest of the states lies in shells that aren't named, such as most elements' outer s, or in no orbital, as between the atoms. Most metals' empty p shells aren't projected on, so their neighbours' counts and shares take in part of that weight.", "The empty d shell of Ba is projected on for the shares, and not for the counts.", "The d shell of Ba is wide enough to take in part of the neighbours' states, so its weight at the Fermi level can be too high.", "These states are calculated without spin–orbit coupling, which would split Ba 5p and Pb 6p.", "The remaining notes are on the crystal's structure and ground state.", "r²SCAN+U can choose the wrong magnetic order, or give one to a crystal that really has none."], "caution": "The crystal's structure or ground state is in some doubt; see the notes after the results.", "values": {"filled_shells": {"Ba 5p": {"electrons_per_atom": 5.9, "centre_eV": -10.29, "lower_mark_eV": -10.6, "upper_mark_eV": -8.9}, "Pb 6s": {"electrons_per_atom": 0.8, "centre_eV": -7.7, "lower_mark_eV": -8.2, "upper_mark_eV": -4.1}, "Pb 6p": {"electrons_per_atom": 0.9, "centre_eV": -4.03, "lower_mark_eV": -7.7, "upper_mark_eV": -1.3}, "Fe 3d": {"electrons_per_atom": 5.6, "centre_eV": -5.77, "lower_mark_eV": -6.8, "upper_mark_eV": -2.1}, "O 2p": {"electrons_per_atom": 5.1, "centre_eV": -1.99, "lower_mark_eV": -5.2, "upper_mark_eV": -0.6}}, "states_at_the_fermi_level_per_eV_per_atom": 0.14, "mean_states_per_eV_per_atom_in_ranges_from_the_fermi_level": {"−1.5 to 0 eV": 0.97, "−0.3 to 0 eV": 0.29, "0 to 0.3 eV": 0.095, "0 to 1.5 eV": 0.1}, "shares_at_the_fermi_level_percent": {"O 2p": 82, "Fe 3d": 12, "Pb 6p": 1, "the rest": 5}, "states_at_the_fermi_level_per_eV_per_atom_of_its_element": {"Ba 5d": 0.002, "Pb 6s": 0.006, "Pb 6p": 0.015, "Fe 3d": 0.12, "O 2p": 0.18}}, "structure": {"cell": {"a": 5.747, "c": 7.048}, "sites": [["Ba", "1a", 0, 0, 0], ["Ba", "2d", "1/3", "2/3", 0.3266], ["Pb", "1b", 0, 0, 0.5], ["Fe", "2d", "1/3", "2/3", 0.8408], ["O", "3e", 0.5, 0, 0], ["O", "6i", 0.1746, 0.8254, 0.6794]], "relaxed_in": "r²SCAN+U (U = 2.5 eV on Fe)", "starting_structure": "a calculated one from the Alexandria database"}, "ground_state": {"method": "r²SCAN+U", "program": "our DFT code", "energy_above_hull_meV_per_atom": 48, "magnetic_order": "ferromagnetic", "kind_of_order_is_decided_in_this_method": false}, "notes_on_the_results": {"notes": ["Within 1.5 eV of the Fermi level the density of states, per eV and atom and averaged over about 0.1 eV, is highest (1.45) at −1.25 eV. It stays above half of that from −1.88 to −0.43 eV, which reaches beyond those 1.5 eV. Within 1.5 eV of the Fermi level it is lowest (0.076) at +0.75 eV.", "The remaining notes are on the crystal's structure and ground state.", "The magnetic order is undecided, since the lowest states are too close to rank with confidence.", "The Fe ions lie on a symmetry axis and, by a rough count from the net moment, may have their d level partly filled, and no run started from a Jahn–Teller distortion that alternates from ion to ion. So r²SCAN+U could have missed a gap that needs such a distortion, or an order of the orbitals or charges.", "The electrons with a U may settle in several states, and this is the lowest that a search found in this cell.", "The crystal comes out as a metal with its U, which suits insulators: a U favours moments, and an order of charges or orbitals that would open a gap can be missed."]}, "run_times": {"this_property": ["Our DFT code, r²SCAN+U single point with density of states, 2 runs (15 atoms, 245 k-points, 1,690-point k-mesh for the density of states, spin-polarised): 31 to 82 s each on 16 vCPUs.", "Of these, the runs added for the analysis of the shells (methods run: r²SCAN+U) used 22 vCPU-minutes.", "Of these, the runs added for the analysis of the Fermi level (methods run: r²SCAN+U) used 8.3 vCPU-minutes.", "A calculation may also rest on runs that weren't added for it."]}}